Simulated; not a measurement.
{"formula": "C24H31BN9Tl", "space_group": "R3m", "property": "electric field gradients and quadrupole couplings", "method": {"name": "r²SCAN+rVV10", "program": "dft", "known_error": "In our tests on 74 crystals, 83 quadrupole couplings of various elements lay typically 10% from the measured ones, and within 25% four times in five, though small ones can be far off."}, "notes": ["The gradients are for atoms at rest. Vzz is the tensor's principal value of largest size. A coupling is the size of eQVzz/h, for the isotope's tabulated quadrupole moment Q (Stone, IAEA, INDC(NDS)-0833, 2021). A site's number counts its element's sites in the structure's order.", "Spin–orbit coupling is left out, which can move the gradients at and beside Tl. In our tests it moved some heavy elements' by next to nothing, and Bi's in Bi₂Se₃ by over half.", "We haven't compared a gradient at Tl with measurement, so the known error doesn't cover it.", "Our tests had no ²H, and no ¹⁴N in a molecule. Where water or a CH₃, NH₃ or NH₄ group turns, a measured coupling is an average, and can be far smaller.", "The remaining notes are on the crystal's structure and ground state.", "In a crystal of molecules, the gap in r²SCAN+rVV10 was typically 35 to 45% narrower than by G₀W₀ in our tests."], "caution": "Some of these results are doubtful; see the notes after them.", "structure": {"cell": {"a": 16.663, "c": 7.97}, "sites": [["Tl", "3a", 0, 0, -0.0076], ["B", "3a", 0, 0, 0.4485], ["C", "9b", 0.0864, 0.9136, 0.5033], ["C", "9b", 0.1133, 0.8867, 0.2409], ["C", "9b", 0.118, 0.882, 0.9261], ["C", "9b", 0.1273, 0.8727, 0.4123], ["C", "9b", 0.1449, 0.8551, 0.0907], ["C", "9b", 0.1721, 0.8279, 0.4805], ["C", "18c", 0.1007, 0.3514, 0.0964], ["N", "9b", 0.0512, 0.9488, 0.3944], ["N", "9b", 0.0673, 0.9327, 0.2331], ["N", "9b", 0.2091, 0.7909, 0.5379], ["H", "3a", 0, 0, 0.5993], ["H", "9b", 0.0805, 0.9195, 0.6368], ["H", "9b", 0.143, 0.857, 0.8231], ["H", "18c", 0.023, 0.3818, 0.7499], ["H", "18c", 0.0428, 0.1931, 0.9143], ["H", "18c", 0.1167, 0.3907, 0.2131], ["H", "18c", 0.128, 0.4009, -0.0072]], "relaxed_in": "r²SCAN+rVV10", "starting_structure": "a measured one from the Crystallography Open Database"}, "values": {"sites": {"Tl": {"Vzz_1e21_V_per_m2": -14.3, "asymmetry": 0.0}, "B": {"Vzz_1e21_V_per_m2": -1.32, "asymmetry": 0.0, "Vzz_axis": "along c (towards a neighbouring H)", "isotope": "11B", "quadrupole_coupling_size_MHz": 1.29, "highest_NQR_line_MHz": 0.646}, "C1": {"Vzz_1e21_V_per_m2": -2.22, "asymmetry": 0.64}, "C2": {"Vzz_1e21_V_per_m2": 2.06, "asymmetry": 0.94}, "C3": {"Vzz_1e21_V_per_m2": 0.73, "asymmetry": 0.39}, "C4": {"Vzz_1e21_V_per_m2": 1.23, "asymmetry": 0.17}, "C5": {"Vzz_1e21_V_per_m2": 0.77, "asymmetry": 0.43}, "C6": {"Vzz_1e21_V_per_m2": -3.58, "asymmetry": 0.06}, "C7": {"Vzz_1e21_V_per_m2": 0.76, "asymmetry": 0.04}, "N1": {"Vzz_1e21_V_per_m2": 5.99, "asymmetry": 0.29, "isotope": "14N", "quadrupole_coupling_size_MHz": 2.96, "highest_NQR_line_MHz": 2.43}, "N2": {"Vzz_1e21_V_per_m2": 7.67, "asymmetry": 0.94, "isotope": "14N", "quadrupole_coupling_size_MHz": 3.79, "highest_NQR_line_MHz": 3.74}, "N3": {"Vzz_1e21_V_per_m2": -7.53, "asymmetry": 0.29, "isotope": "14N", "quadrupole_coupling_size_MHz": 3.72, "highest_NQR_line_MHz": 3.06}, "H1": {"Vzz_1e21_V_per_m2": 1.81, "asymmetry": 0.0, "isotope": "2H", "quadrupole_coupling_size_MHz": 0.125, "highest_NQR_line_MHz": 0.094}, "H2": {"Vzz_1e21_V_per_m2": 2.93, "asymmetry": 0.08, "isotope": "2H", "quadrupole_coupling_size_MHz": 0.203, "highest_NQR_line_MHz": 0.156}, "H3": {"Vzz_1e21_V_per_m2": 2.76, "asymmetry": 0.05, "isotope": "2H", "quadrupole_coupling_size_MHz": 0.191, "highest_NQR_line_MHz": 0.145}, "H4": {"Vzz_1e21_V_per_m2": 2.78, "asymmetry": 0.03, "isotope": "2H", "quadrupole_coupling_size_MHz": 0.192, "highest_NQR_line_MHz": 0.146}, "H5": {"Vzz_1e21_V_per_m2": 2.69, "asymmetry": 0.03, "isotope": "2H", "quadrupole_coupling_size_MHz": 0.186, "highest_NQR_line_MHz": 0.141}, "H6": {"Vzz_1e21_V_per_m2": 2.8, "asymmetry": 0.04, "isotope": "2H", "quadrupole_coupling_size_MHz": 0.193, "highest_NQR_line_MHz": 0.147}, "H7": {"Vzz_1e21_V_per_m2": 2.78, "asymmetry": 0.03, "isotope": "2H", "quadrupole_coupling_size_MHz": 0.192, "highest_NQR_line_MHz": 0.145}}}, "ground_state": {"method": "r²SCAN+rVV10", "program": "dft", "energy_above_hull_meV_per_atom": 193, "magnetic_order": "none"}, "notes_on_the_results": {"notes": ["By Löwdin's projections, B's p orbital along the axis of Vzz holds 0.89 electrons, and the two across it 0.62 each on average. These counts move charge from anions to cations, so they compare only between sites with like neighbours, and to about 0.03 electron. In our tests such counts followed large changes of a gradient, but not always those of about 10%.", "Where the asymmetry is near 1, Vzz's sign and axis say little."]}, "run_times": {"this_property": ["r²SCAN+rVV10 single point with electric field gradients (66 atoms, 80 k-points): 24 s on 16 vCPUs (AMD EPYC).", "r²SCAN+rVV10 single point (66 atoms, 80 k-points): 34 s on 16 vCPUs (AMD EPYC).", "Together these used 15 vCPU-minutes."]}}